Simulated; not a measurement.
{"formula": "BaGe6", "space_group": "Cmcm", "property": "phonon-limited electrical resistivity", "method": {"name": "Harmonic phonons and their coupling to the electrons by linear response in r²SCAN, without spin–orbit coupling, and then the Boltzmann equation, whose result our own script scales to the converged plasma energy", "program": "dft", "known_error": "In our tests it gave 0.35 to 1.6 times the measured resistivities of 37 compounds, and typically 0.85 times."}, "notes": ["The mesh of phonons stands for a supercell 13 Å wide. The electrons' smearing of 0.4 eV, with which the phonons were calculated, can hide a weak charge-density wave. For the sums over the Fermi surface, the phonons and their coupling were interpolated onto a much denser mesh.", "The resistivity that is given without an axis is the inverse of the conductivity's mean over directions, the mean free path is a mean too, and the plasma energy a root mean square.", "In our tests on 20 superconductors, λ in r²SCAN was typically 1.5 times the value inferred from experiment."], "caution": "Some of these results are doubtful; see the notes after them.", "structure": {"cell": {"a": 4.766, "b": 10.827, "c": 12.526}, "sites": [["Ba", "4c", 0, 0.2281, 0.25], ["Ge", "8f", 0, 0.0564, 0.6474], ["Ge", "8f", 0, 0.2515, 0.5374], ["Ge", "8f", 0, 0.4762, 0.5987]], "relaxed_in": "r²SCAN", "starting_structure": "a measured one from the Crystallography Open Database"}, "values": {"resistivity_300K_microohm_cm": 42, "resistivity_by_axis_300K_microohm_cm": {"a": 16, "b": 220, "c": 250}, "resistivity_rise_300K_percent_per_K": 0.35, "resistivity_77K_microohm_cm": 8.2, "resistivity_of_8nm_wire_along_best_of_three_axes_300K_microohm_cm": 19, "current_weighted_mean_free_path_300K_nm": 4.8, "drude_lifetime_300K_fs": 5.9, "electronic_thermal_conductivity_by_wiedemann_franz_300K_W_per_m_K": 18, "plasma_energy_eV": 4.5, "plasma_energy_by_axis_eV": {"a": 7.3, "b": 1.8, "c": 1.8}, "root_mean_square_fermi_speed_1e6_m_per_s": 0.71, "states_of_both_spins_at_fermi_level_per_eV_per_atom": 0.35, "electron_phonon_coupling_lambda": 0.66, "transport_electron_phonon_coupling": 0.73, "phonon_energy_below_which_half_of_the_transport_coupling_lies_meV": 9.6, "phonon_energy_below_which_half_of_the_resistivity_at_77K_lies_meV": 8.9}, "ground_state": {"method": "r²SCAN", "program": "dft", "energy_above_hull_meV_per_atom": 91, "magnetic_order": "none"}, "notes_on_the_results": {"notes": ["The density of states is averaged over much less than 0.1 eV, and a mean over that range differs from it.", "In μΩ cm, the resistivity is 1207 times the transport coupling, λ_tr, over the square of the plasma energy in eV, times 0.98 for how fully 300 K excites the phonons, and times 0.96 for the rest: the current favours the states that scatter least, and the bands change within kT of the Fermi level. The rise with temperature and the value at 77 K are by Ziman's formula, which at 77 K lay 10 to 80% above the full Boltzmann equation in our tests.", "The wire is a square one along a, the best of three directions at right angles, whose walls scatter every electron diffusely. Wires in other directions may differ: in our two tests on cubic metals, they gave up to 7% more in NiAl, and about twice as much in ReO₃.", "The mean free path isn't scaled to the converged plasma energy, and its convergence with the mesh for the Fermi surface wasn't checked. With an eighth of the points on the mesh for the Fermi surface, the resistivity comes out within 1%, and the wire's differs by under 1%. The full mesh's density of states is within 3% of the converged one. The phonons' own mesh wasn't refined. The phonons were calculated directly at none of the wavevectors that would double the primitive cell, so an instability there could be missed."]}, "run_times": {"this_property": ["r²SCAN single point (14 atoms, 30 k-points): 7 s on 4 vCPUs (AMD EPYC).", "r²SCAN single point (14 atoms, 324 k-points): 12 s on 16 vCPUs (Intel Xeon).", "r²SCAN relaxation (14 atoms, 128 k-points, 5 steps): 11 s on 16 vCPUs (Intel Xeon).", "r²SCAN DFPT electron–phonon coupling with its ground state, Boltzmann resistivity and Eliashberg equations (14 atoms, 243 k-points, 9-point q-mesh, 4,608-point fine k- and q-mesh): 54 min on 60 vCPUs (AMD EPYC).", "Together these used 54 vCPU-hours."]}}